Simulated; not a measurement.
{"formula": "SmCo2P2", "space_group": "I4/mmm", "property": "magnetic ground state among collinear orders", "method": {"name": "r²SCAN", "program": "our DFT code", "known_error": "On metals of V to Ni other than oxides and halides in our tests, it told rightly whether a magnet has a net moment or is an antiferromagnet in 82 of 96, made strong magnets' net moments 14% too large on average, and gave moments to 13 of 22 that have no magnetic order. Its competing phases and elements may have used one too. Put on one zero, their energies agreed within 0.13 meV per atom in nine of ten, but about one magnetic run in fifty ended in another state."}, "notes": ["The moments are spins alone, and a site's is that within a sphere whose radius is about 0.4 of its atom's shortest bond.", "Sm is calculated as trivalent, with its 4f electrons held in the core, so their moment and levels are left out. Its PAW file is pslibrary's, regenerated with an added f projector that was set by agreement with VASP.", "r²SCAN can give a metal moments that are too large, or that the real one lacks, and can choose the wrong order."], "caution": "Some of these results are doubtful; see the notes after them.", "values": {"magnetic_order_without_4f_moments": "antiferromagnetic", "kind_of_order_is_decided_in_this_method": false, "net_moment_without_4f_moments_μB_per_formula_unit": 0.0, "site_moments_without_4f_moments_μB": {"Co": [0.9, -0.9]}, "list_of_orders": [{"order": "parallel spins", "energy_meV_per_magnetic_atom": 0}, {"order": "the ground state's order (spins opposed in none of the Co–Co pairs at 2.74 Å and all at 4.76 Å)", "energy_meV_per_magnetic_atom": 0.4}, {"order": "spins opposed in 1/4 of the Co–Co pairs at 2.74 Å and none at 4.76 Å", "energy_meV_per_magnetic_atom": 51}, {"order": "spins opposed in half of the Co–Co pairs at 2.74 Å and none at 4.76 Å (0.4 to 1.0 μB on Co)", "energy_meV_per_magnetic_atom": 79}, {"order": "spins opposed in all of the Co–Co pairs at 2.74 Å and all at 4.76 Å (0.3 μB on Co)", "energy_meV_per_magnetic_atom": 174}]}, "structure": {"cell": {"a": 3.876, "c": 9.484}, "sites": [["Sm", "2a", 0, 0, 0], ["Co", "4d", 0, 0.5, 0.25], ["P", "4e", 0, 0, 0.367]], "relaxed_in": "r²SCAN", "starting_structure": "a calculated one from the Materials Project"}, "measured": ["The measured magnetic order of its Co atoms is antiferromagnetic (quoted by Bekenov et al., arXiv:1510.06542, 2015).", "A real order can be non-collinear, or repeat over a longer distance than any of the few arrangements that are calculated."], "ground_state": {"method": "r²SCAN", "program": "our DFT code", "energy_above_hull_meV_per_atom": 0}, "notes_on_the_results": {"notes": ["By their coarse meshes of k-points, the list's energies can be several meV off.", "Learned potentials relaxed some other structures of this formula and put them higher, and DFT didn't calculate them, so one may still be lower.", "The magnetic order is undecided, since the lowest states are too close to rank with confidence. One of them has a net moment of 1.7 μB per formula unit, and the values are for another. Spins are parallel out to 3.88 Å, and opposed in all of the Co–Co pairs at 4.74 Å and in 2/3 at 5.48 Å. The spins form alternating (001) layers, 4.7 Å apart.", "This is the lowest state found from ten collinear starts. The list's distances and energies, per Co, are from rougher runs with fewer k-points, on the structure relaxed from parallel spins. With the two compared states relaxed and with the full k-points, this state lies 0.5 meV per Co below parallel spins. The list leaves out further states, from +81 up."]}}